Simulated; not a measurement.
{"formula": "Gd2SiI2", "space_group": "P-3m1", "property": "magnetic ground state among collinear orders", "method": {"name": "r²SCAN+rVV10", "program": "dft", "known_error": "On compounds whose moments are Gd's in our tests, it told rightly whether a magnet has a net moment or is an antiferromagnet in 74 of 88, and gave a net moment to 14 of the 68 antiferromagnets. Its competing phases and elements may have used any of our builds. Put on one zero, their energies agreed within 0.13 meV per atom in nine of ten, but about one magnetic run in fifty ended in another state."}, "notes": ["The moments are spins alone, and a site's is that within a sphere whose radius is about 0.4 of its atom's shortest bond.", "The values with spin–orbit coupling rest on a further run, with no atom moved and the spins started along c. All the others leave it out."], "caution": "Some of these results are doubtful; see the notes after them.", "structure": {"cell": {"a": 4.239, "c": 10.657}, "sites": [["Gd", "2d", "1/3", "2/3", 0.1482], ["Si", "1a", 0, 0, 0], ["I", "2d", "1/3", "2/3", 0.6627]], "relaxed_in": "r²SCAN+rVV10", "starting_structure": "a calculated one from the Open Quantum Materials Database"}, "values": {"magnetic_order": "antiferromagnetic", "kind_of_order_is_decided_in_this_method": true, "net_moment_μB_per_formula_unit": 0.0, "site_moments_μB": {"Gd": [7.06, -7.06]}, "with_spin_orbit": {"sizes_of_spin_moments_μB": {"Gd": 7.03}}, "without_it_on_the_same_k_points": {"sizes_of_spin_moments_μB": {"Gd": 7.06}}, "list_of_orders": [{"order": "the ground state's order (spins opposed in 1/3 of the Gd–Gd pairs at 4.00 Å and 1/3 at 7.88 Å)", "energy_meV_per_magnetic_atom": -13.8}, {"order": "spins opposed in 1/3 of the Gd–Gd pairs at 4.00 Å and 2/3 at 7.88 Å", "energy_meV_per_magnetic_atom": -13.8}, {"order": "spins opposed in all of the Gd–Gd pairs at 4.00 Å and all at 7.88 Å", "energy_meV_per_magnetic_atom": -12.7}, {"order": "spins opposed in all of the Gd–Gd pairs at 4.00 Å and none at 7.88 Å", "energy_meV_per_magnetic_atom": -12.4}, {"order": "parallel spins", "energy_meV_per_magnetic_atom": 0}]}, "ground_state": {"method": "r²SCAN+rVV10", "program": "dft", "energy_above_hull_meV_per_atom": 0}, "notes_on_the_results": {"notes": ["By their coarse meshes of k-points, the list's energies can be several meV off.", "Spins are opposed in 1/3 of the Gd–Gd pairs at 4.00 Å and in 2/3 at 4.24 Å. The spins form (100) layers 1.2 to 2.4 Å apart, two up and two down.", "This is the lowest state found from eight collinear starts. The list's distances and energies, per Gd, are from rougher runs with fewer k-points, on the structure relaxed from parallel spins. With the two compared states relaxed and with the full k-points, this state lies 13.9 meV per Gd below parallel spins. The list leaves out further states, from −5.9 up.", "In r²SCAN+rVV10, a gap as narrow as this crystal's is often half the real one, or less."]}}